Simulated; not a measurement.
{"formula": "Gd3Ni6Ga2", "space_group": "Im-3m", "property": "magnetic moments under pressure", "method": {"name": "r²SCAN, from cells of slightly less and more volume with the shape and atoms relaxed, at 0 K", "program": "dft", "known_error": "In our tests of r²SCAN on three strongly magnetic metals, the net moment's fall with pressure was within 12% of the measured one in two of them, but three times too small in YFe₂, and in 29 crystals whose d ln m/d ln V was 1 or more, another meta-GGA found no magnetic order in half, and typically differed by a factor of two in the rest."}, "notes": ["The remaining notes are on the crystal's structure and ground state.", "r²SCAN can choose the wrong magnetic order in a metal."], "caution": "The crystal's structure or ground state is in some doubt; see the notes after the results.", "structure": {"cell": {"a": 8.884}, "sites": [["Gd", "12e", 0.2927, 0, 0], ["Ni", "24h", 0, 0.3348, 0.3348], ["Ga", "8c", 0.25, 0.25, 0.25]], "relaxed_in": "r²SCAN", "starting_structure": "a calculated one from the Materials Project"}, "values": {"log_moment_slope_with_log_volume": 0.05, "hydrostatic_bulk_modulus_GPa": 108}, "ground_state": {"method": "r²SCAN", "program": "dft", "energy_above_hull_meV_per_atom": 0, "magnetic_order": "ferromagnetic", "kind_of_order_is_decided_in_this_method": false}, "notes_on_the_results": {"notes": ["With 2% less and more volume (steps of 0.02 in ln V), and the shape and atoms relaxed, in the same magnetic order, the pressure changes by +2.24 and −2.07 GPa, which is a bulk modulus of 108 GPa.", "The integral of the spin density's size, which is 2.08 μB per atom, changes by −0.10% when squeezed and by +0.09% when stretched, so d ln m/d ln V is 0.05. The net moment changes by −0.010 and +0.005 μB per formula unit.", "The remaining notes are on the crystal's structure and ground state.", "The magnetic order is undecided, since the lowest states are too close to rank with confidence."]}, "run_times": {"this_property": ["r²SCAN relaxation in a fixed cell, 3 runs (22 atoms, 7×7×7 k-mesh, spin-polarised, 3 steps): 42 to 59 s each on 16 vCPUs, summing to 2.6 min."]}}